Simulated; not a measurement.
{"formula": "LaCr2CmO6", "space_group": "Pmc2_1", "property": "orbital make-up of the electronic states", "method": {"name": "r²SCAN+U (U = 1 eV on Cr), with Löwdin's projections of the states", "program": "our DFT code", "known_error": "In our tests on eleven compounds of Cr to Ni, VASP's U, which acts on other orbitals than our DFT code's, gave the d states 1 to 9 points more of the valence edge, in one made the lowest empty state another band's, and moved the d states' centre up by up to 0.4 eV and the anion's p down by up to 0.6 in the five where those were compared, while another choice of orbitals often changes a share by 10 to 60% of itself."}, "notes": ["Our DFT code projects the states on free atoms' orbitals, made orthogonal by Löwdin's method, and our own script averages over energy, so counts and shares are approximate.", "A shell's centre is the mean energy of the middle 80% of its filled states, over all its element's atoms, and its marks are the means around their 10% and 90% points. Its count includes its share of the bonds, so a formally empty shell has one too.", "What a shell has below the lowest energy that is counted, as in the 2s bands of N, O and F, is left out, so its count can be short.", "Energies are from the valence-band top, and states are counted down to −12 eV. A shell may have gaps between its marks, so its centre is a mean and needn't be a level. Weight in a distant band can pull a mark far out, and the centre too.", "The U lowers the filled states of the shell that it acts on and raises the empty ones, so these figures depend on its size.", "In reality the 5f states of Cm are much changed by spin–orbit coupling and by correlation, which are left out, so their figures are only a rough guide.", "The shares of the highest filled and the lowest empty state are means over any states that are degenerate with them. Those within 0.3 eV can differ, since a flatter band nearby can outweigh that state.", "The rest of the states lies in shells that aren't named, such as most elements' outer s, or in no orbital, as between the atoms. Most metals' empty p shells aren't projected on, so their neighbours' counts and shares take in part of that weight.", "The d shells of La and Cm are wide enough to take in part of the neighbours' states, so their weight in the filled states can be too high.", "The f shell of La is empty in the free atom, so its count is mixed in from other states, and its weight in the filled states depends much on the projection.", "The remaining notes are on the crystal's structure and ground state.", "Nearly all the compounds of Cm from which the hull is built are copies of like elements' compounds, so a missing competing phase is likelier than usual.", "In our tests on oxides, the gap in r²SCAN with a U missed measured ones by 0.5 eV on average, and was about as often too wide as too narrow.", "r²SCAN+U can choose the wrong magnetic order, or give one to a crystal that really has none."], "structure": {"cell": {"a": 7.744, "b": 5.456, "c": 5.515}, "sites": [["La", "2a", 0, 0.2428, 0], ["Cr", "4c", 0.253, 0.2484, 0.4661], ["Cm", "2b", 0.5, 0.2602, 0.9205], ["O", "2a", 0, 0.3203, 0.4542], ["O", "2b", 0.5, 0.1651, 0.488], ["O", "4c", 0.2133, 0.0383, 0.7541], ["O", "4c", 0.2961, 0.4631, 0.1799]], "relaxed_in": "r²SCAN+U (U = 1 eV on Cr)", "starting_structure": "a guess, made by putting other elements into another crystal's structure, with its cell estimated from like compounds, by learned potentials and a fit to DFT's volumes"}, "values": {"filled_shells": {"La 5d": {"electrons_per_atom": 1.2, "centre_eV": -3.63, "lower_mark_eV": -5.3, "upper_mark_eV": -1.3}, "La 4f": {"electrons_per_atom": 0.2, "centre_eV": -2.6, "lower_mark_eV": -4.6, "upper_mark_eV": -0.7}, "Cr 3d": {"electrons_per_atom": 4.1, "centre_eV": -2.34, "lower_mark_eV": -4.9, "upper_mark_eV": -0.2}, "Cm 6d": {"electrons_per_atom": 1.2, "centre_eV": -3.73, "lower_mark_eV": -5.4, "upper_mark_eV": -1.2}, "Cm 5f": {"electrons_per_atom": 7.1, "centre_eV": -1.36, "lower_mark_eV": -2.7, "upper_mark_eV": -0.8}, "O 2p": {"electrons_per_atom": 4.9, "centre_eV": -3.26, "lower_mark_eV": -5.1, "upper_mark_eV": -1.1}}, "shares_within_0.3_eV_of_the_valence_band_top_percent": {"Cr 3d": 52, "O 2p": 37, "Cm 5f": 6, "Cm 6d": 1, "La 5d": 1, "the rest": 2}, "shares_within_0.3_eV_of_the_conduction_band_bottom_percent": {"Cr 3d": 79, "O 2p": 7, "Cm 5f": 3, "La 4f": 1, "La 5d": 1, "Cm 6d": 1, "the rest": 9}, "shares_of_the_highest_filled_state_percent": {"Cr 3d": 51, "O 2p": 39, "Cm 5f": 6, "Cm 6d": 1, "La 5d": 1, "La 4f": 1, "the rest": 2}, "shares_of_the_lowest_empty_state_percent": {"Cr 3d": 82, "O 2p": 4, "Cm 5f": 1, "La 5d": 1, "Cm 6d": 1, "La 4f": 1, "the rest": 9}}, "ground_state": {"method": "r²SCAN+U", "program": "our DFT code", "energy_above_hull_meV_per_atom": 3, "magnetic_order": "antiferromagnetic"}, "run_times": {"this_property": ["Our DFT code, r²SCAN+U single point with density of states (20 atoms, 100 k-points, 700-point k-mesh for the density of states, spin-polarised): 7.4 min on 16 vCPUs (Intel Xeon)."]}}